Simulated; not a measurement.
{"formula": "Sr2CdGe2OS6", "space_group": "P-42_1m", "property": "relaxed structure and ground state", "method": {"name": "B3LYP", "program": "dft", "in_general": "The crystal is relaxed with density functional theory in a plane-wave PAW code, using B3LYP, a hybrid functional that was fitted to molecules, with a fifth of exact exchange, with spin. DFT starts from a learned potential's guess (PET-MAD or PET-OMat) where that lies near the starting structure, and from the starting structure too where the guess goes far. A few collinear magnetic orders are tried wherever a moment survives, and the relaxation keeps the starting symmetry unless such an order lowers it. All this is at 0 K, for perfectly ordered crystals, without zero-point energy, spin–orbit coupling, a Hubbard U or long-range dispersion forces. Here r²SCAN relaxes each crystal first and searches its magnetic orders. B3LYP then relaxes it again on a coarser k-mesh, and its energy is corrected to the usual mesh by the change that r²SCAN shows between the two. In HSE06, where we tested it, that leaves an error of about 2 meV per atom in an insulator, and up to 20 in a metal. Where both functionals give a crystal no moments and a gap of over 0.15 eV, and r²SCAN shows that the coarser mesh displaces its structure, that is corrected in the same way."}, "values": {"volume_Å3_per_atom": 25.52, "density_g_per_cm3": 3.48, "formation_energy_eV_per_atom": -1.397, "band_gap_eV": 3.68, "least_direct_gap_eV": 3.73, "magnetic_order": "none"}, "structure": {"cell": {"a": 9.819, "c": 6.353}, "sites": [["Sr", "4e", 0.1581, 0.6581, 0.4897], ["Cd", "2a", 0, 0, 0], ["Ge", "4e", 0.3776, 0.8776, 0.0894], ["O", "2c", 0, 0.5, 0.7968], ["S", "4e", 0.3682, 0.8682, 0.7481], ["S", "8f", 0.0619, 0.1878, 0.7404]], "relaxed_in": "B3LYP", "starting_structure": "a measured one from the Crystallography Open Database", "before_relaxation": {"space_group": "P-42_1m", "cell": {"a": 9.608, "c": 6.208}, "sites": [["Sr", "4e", 0.1563, 0.6563, 0.4885], ["Cd", "2a", 0, 0, 0], ["Ge", "4e", 0.3757, 0.8757, 0.0952], ["O", "2c", 0, 0.5, 0.7896], ["S", "4e", 0.3658, 0.8658, 0.75], ["S", "8f", 0.0624, 0.1842, 0.734]]}}, "measured": ["The calculation began from the structure of COD 7245028 (Tian et al., RSC Advances, 2022, doi:10.1039/D2RA02605H)."], "notes_on_the_results": {"notes": ["Relaxed Sr₂CdGe₂OS₆: space group P-42_1m, 24 atoms in the primitive cell, 25.52 Å³ per atom, 3.48 g/cm³", "Neighbours: Sr has 1 O at 2.94 Å and 7 S at 3.08 to 3.35 Å. Cd has 4 S at 2.55 Å [CdS₄ tetrahedron, angles 99 to 115°]. Ge has 1 O at 1.85 Å and 3 S (1 at 2.17 and 2 at 2.24 Å) [GeOS₃ tetrahedron, angles 100 to 117°]. O has 2 Ge at 1.85 Å (134° apart) and 2 Sr at 2.94 Å. S1 has 1 Ge at 2.17 Å and 3 Sr (2 at 3.23 and 1 at 3.35 Å). S2 has 1 Ge at 2.24 Å, 1 Cd at 2.55 Å (Ge–S–Cd 111°) and 2 Sr at 3.08 and 3.13 Å. The shortest Ge–Ge distance is 3.40 Å, Sr–Ge 3.85 Å and Cd–Ge 3.94 Å.", "Formation energy: −1.397 eV per atom, from fcc Sr (space group Fm-3m), hcp Cd (space group P6_3/mmc), Ge (space group Fd-3m), O₂ molecules and orthorhombic S₈ (space group Fddd).", "Magnetism: no moments.", "r²SCAN had relaxed the crystal to 24.29 Å³ per atom.", "Band gap (B3LYP): 3.68 eV, indirect, from Z to Γ. The least direct gap is 3.73 eV, at Γ. On this structure r²SCAN's gap is 2.73 eV, and its least direct gap is 2.79 eV."]}, "run_times": {"this_calculation": ["The learned potential PET-MAD, first guess at the structure, which DFT may not use (24 atoms): 12 s on 4 vCPUs (AMD EPYC).", "r²SCAN single point, 4 runs (24 atoms): from 10 s (8 k-points) to 81 s (16 k-points, spin-polarised) on 4 vCPUs, summing to 2.5 min.", "r²SCAN relaxation (24 atoms, 16 k-points, 5 steps): 24 s on 4 vCPUs (AMD EPYC).", "B3LYP relaxation (24 atoms, 8 k-points, 6 steps): 63 s on 16 vCPUs (AMD EPYC).", "r²SCAN single point with band energies, 2 runs (24 atoms, 16 k-points): 12 s (bands at 16 k-points) and 16 s (bands at 36 k-points) on 16 vCPUs (AMD EPYC).", "B3LYP single point with band energies (24 atoms, 16 k-points, bands at 2 k-points): 70 s on 32 vCPUs (AMD EPYC).", "Together these used 74 vCPU-minutes."]}}